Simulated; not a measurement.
{"formula": "GeSb2Te4", "space_group": "R-3m", "property": "point defect", "of": {"defect": "Te vacancy", "site": ["Te", "6c", 0, 0, 0.1302]}, "method": {"name": "HSE06 supercell at one k-point, with the atoms relaxed from where r²SCAN+rVV10 left them after a search in PBEsol, and corrected for its size, with r²SCAN+rVV10's changes of energy in a larger supercell of 112 atoms", "program": "VASP 6.6.1, with our DFT code for the band gap and the permittivities, our DFT code for the step to the valence-band top and the gap's change on relaxing, and pydefect 0.10.1 for the correction", "known_error": "Seven anion vacancies' levels were 0.5 eV from measured ones on average; those tests had no larger supercell and no relaxation in the hybrid. Any check of this hybrid's levels against measurement, here or in the notes, used r²SCAN's step from the supercell's highest filled level to the valence-band top. None was repeated with the hybrid's own step, which is used here. That step is calculated in our DFT code, and is taken to be the same in VASP. At its one k-point the perfect supercell has relaxed to a structure that differs by 0.05 Å (root mean square) from the crystal's own cell. The band edges are that cell's, and the supercell's may differ, so the levels' places in the gap are less sure."}, "notes": ["An element's sites are numbered in the order in which the structure lists them.", "The remaining notes are on the crystal's structure and ground state.", "Without spin–orbit coupling, a narrow gap in r²SCAN+rVV10 of a compound of Sb, Te, Hg or Tl can be too wide as well as too narrow.", "With spin–orbit coupling a gap in r²SCAN+rVV10 is usually too narrow, so it needn't be nearer the real one than the gap without."], "caution": "Some of these results are doubtful; see the notes after them.", "values": {"host_band_gap_eV": 0.59, "stable_charges": [2, 0], "further_charges_may_be_stable": true, "transition_levels": [{"charges": "+2/0", "above_valence_band_eV": 0.26, "below_conduction_band_eV": 0.33}]}, "structure": {"cell": {"a": 4.26, "c": 41.382}, "sites": [["Ge", "3a", 0, 0, 0], ["Sb", "6c", 0, 0, 0.4224], ["Te", "6c", 0, 0, 0.1302], ["Te", "6c", 0, 0, 0.2928]], "relaxed_in": "r²SCAN+rVV10", "starting_structure": "a calculated one from the Alexandria database"}, "ground_state": {"method": "r²SCAN+rVV10", "program": "our DFT code", "energy_above_hull_meV_per_atom": 8, "magnetic_order": "none"}, "notes_on_the_results": {"notes": ["Charges from +2 to 0 were calculated, in a supercell of 49 atoms whose images lie 11.3 Å apart. There, at one mean-value k-point, away from Γ, VASP relaxed 14 defect structures with PBEsol, and then, with r²SCAN+rVV10, the best at each charge that the defect held. A relaxation stops, often at its first step in the second functional, once it is predicted to gain under 4 meV more in the first or 8 meV in the second, and that gain is counted. One that runs out of steps may have up to 50 meV left. The size correction (after Kumagai and Oba) uses a static permittivity taken as 42 to over 200 by axis. In our DFT code's perturbation theory with r²SCAN a polar vibration is too near zero in frequency to fix the permittivity, and that vibration is taken as real and very soft. That functional gives this crystal a direct gap of only 0.37 eV, so the permittivity is a rough one, from a coarse k-mesh that avoids the points of high symmetry. Each of two sites of Te had its own search through the charges. The numbers here are for the site Te1, on which the defect costs least in r²SCAN+rVV10, to within 0.1 eV, in mid-gap.", "VASP then relaxed the perfect cell and three of the defect's structures in HSE06, on the same lattice but without dispersion forces. The perfect cell's atoms moved by up to 0.06 Å, which gained 0.08 eV, and the defect's structures were given the same moves beforehand. The valence-band top is the perfect cell's highest level, moved by HSE06's own step from its k-point to the true top. The gap of 0.59 eV is HSE06's by our DFT code on r²SCAN's structure, plus the 0.07 eV by which relaxing widened it in the crystal's own cell. Spin–orbit coupling is left out, and may narrow that gap by up to a few tenths of an eV. The step from the perfect cell's highest filled level to the valence-band top is 0.42 eV, by two HSE06 runs in our DFT code: the relaxed perfect supercell at its one k-point, and the crystal's own cell on a k-mesh, with its atoms given that part of the supercell's moves which keeps the crystal's symmetry. Having only one k-point shifts that level, usually downwards through the exact exchange, and counting the step from it cancels that error.", "With r²SCAN+rVV10, VASP also relaxed the states that are stable or nearly so in a larger supercell, of 112 atoms whose images lie 16.9 Å apart, and corrected them likewise. That changed their energies by +0.23 eV at +2, +0.10 eV at +1 and −0.07 eV at 0. HSE06 wasn't run in that cell, and its energies at those charges are given the same changes. A still larger cell might move a level by up to as much again, either way.", "As the Fermi level rises through the gap, the defect's charge goes from +2 to 0. (+2/0) lies 0.26 eV above the valence-band top and 0.33 eV below the conduction-band bottom. It takes more than one electron at once (negative U), and there the charge +1 lies 0.13 eV higher. No negative state was found to be stable in the gap.", "Counting from the valence-band top, the study from r²SCAN+rVV10's energies, in HSE06's gap of 0.52 eV on r²SCAN's structure, has (+2/0) at 0.09 eV.", "At a charge of +2, its 3 nearest Sb (at first 2.97 Å away) move about 0.25 Å outwards. At a charge of 0, its 3 nearest Sb (at first 2.97 Å away) move by up to 0.2 Å outwards and 0.3 Å inwards.", "The defect's own relaxation in HSE06 gained 0.05 eV at +2, 0.08 eV at +1 and 0.20 eV at 0.", "The following capture's numbers are only for information, and aren't settled, since one of its two states isn't counted as stable. At a charge of +1 the defect can capture a hole from the valence-band top, which frees 0.40 eV. The atoms then move, by 4.9 amu^½ Å in mass-weighted distance, and give 0.38 eV to phonons, so the emission peaks at 0.01 eV. Of that relaxation, 0.05 eV is the correction for the cell's size, mostly for the ions' polarisation beyond it. The motion and its forces are only those within the cell. By the forces that set off that motion, the phonons' mean energy is 10 meV, and so the Huang–Rhys factor is 38. That makes the band 0.15 eV wide at half its height in the cold, and 0.33 eV at 300 K. The two states' parabolas cross 0.00 eV up, which is the classical barrier to capture without light. Any error in HSE06's gap passes into these energies. This capture is at the level (+2/+1), 0.40 eV above the valence-band top and 0.20 eV below the conduction-band bottom. That isn't among the levels above, since the state at a charge of +1 misses being stable by 0.13 eV where it comes nearest. In that state, with one unpaired electron and 39% of the atoms' spin on one Sb, its 3 nearest Sb (at first 2.97 Å away) move by up to 0.2 Å outwards and 0.1 Å inwards.", "No run was made at a negative charge, since the search stops where PBEsol shows no level of the defect's own for more electrons, so such a state isn't ruled out. That near the valence-band top, and at so high a charge, (+2/0) may not lie in the gap at all, given the error of the correction for the cell's size. Not every starting structure settled in the search for a distortion that traps an electron at a charge of +2, so a lower state at a charge of +1 may have been missed.", "The levels on the other site are only for information, and are from r²SCAN+rVV10's energies in the first supercell, counted from HSE06's valence-band top. On Te2 it costs 0.19 eV more in mid-gap, and has (+2/0) at 0.25 eV."]}, "run_times": {"this_property": ["Our DFT code, r²SCAN single point, 2 runs (7 atoms): 3 s (49 k-points) and 5 s (196 k-points) on 4 vCPUs (AMD EPYC).", "Our DFT code, r²SCAN single point with band energies, 4 runs (7 atoms): from 4 s (100 k-points, bands at 4 k-points) to 9 s (121 k-points, bands at 89 k-points) on 4 vCPUs (AMD EPYC), summing to 25 s.", "Our DFT code, HSE06 single point with band energies (7 atoms, 100 k-points, bands at 9 k-points): 2.1 min on 16 vCPUs (AMD EPYC).", "Our DFT code, r²SCAN DFPT permittivity and Born charges with their ground state (7 atoms, 49 k-points): 3.5 min on 4 vCPUs (AMD EPYC).", "Our DFT code, r²SCAN DFPT Γ-point phonons with their ground state (7 atoms, 49 k-points): 3.6 min on 16 vCPUs (AMD EPYC).", "pydefect, finite-size charge corrections, 18 runs: 2 to 4 s each on 4 vCPUs (AMD EPYC), summing to 55 s.", "Our DFT code, HSE06 single point of the perfect supercell for the step to the valence-band top (49 atoms, 1 k-point): 99 s on 16 vCPUs (Intel Xeon).", "Our DFT code, HSE06 single point with band edges, on the relaxed atoms, for the step to the valence-band top (7 atoms, 98 k-points): 2.1 min on 16 vCPUs (Intel Xeon).", "Our DFT code, HSE06 single point with band edges for the step to the valence-band top (7 atoms, 98 k-points): 21 s on 16 vCPUs (Intel Xeon).", "Its runs, timed or not, include those on the perfect crystal, and the semilocal search for the defect's structures."]}}